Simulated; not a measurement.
{"formula": "Sr2NF", "space_group": "Fd-3m", "property": "point defect", "of": {"defect": "interstitial Sr"}, "method": {"name": "DD-RSH-CAM supercell at one k-point, with the atoms held where r²SCAN left them after a search in PBEsol, and corrected for its size", "program": "VASP 6.6.1, with our DFT code for the band gap and the permittivities, and pydefect 0.10.1 for the correction", "known_error": "This sort of defect wasn't checked systematically, but donors' levels deeper than 0.1 eV were 0.4 eV from measured ones on average, and anion vacancies' 0.2 eV."}, "notes": ["Charges from +2 to 0 were calculated, in a supercell of 64 atoms whose images lie 10.6 Å apart. There, at one mean-value k-point, away from Γ, VASP relaxed seven defect structures with PBEsol, and then, with r²SCAN, the best at each charge that the defect held. A relaxation stops, often at its first step in the second functional, once it is predicted to gain under 4 meV more in the first or 8 meV in the second, and that gain is counted. One that runs out of steps may have up to 50 meV left. The size correction (after Kumagai and Oba) uses a static permittivity of 21.", "VASP then ran DD-RSH-CAM on four of the defect's structures and on the perfect cell, with the atoms held. Those are the states that were stable in r²SCAN or might become so, and the hybrid hasn't tested any other charge. The valence-band top is the perfect cell's highest level, moved by r²SCAN's step from its k-point to the true top, and the gap of 3.3 eV is DD-RSH-CAM's by our DFT code. DD-RSH-CAM's share of exact exchange falls from 100% at short range to 23% at long range, which is the inverse of the crystal's electronic permittivity, and is half way between at 0.4 Å.", "Only its likeliest places were calculated, so a lower one may have been missed. Only the nearest neighbours are listed, so longer bonds may be left out.", "In our tests on seven alkali halides, DD-RSH-CAM's gap was within 0.45 eV of the measured one in five, and 0.8 and 1.3 eV too wide in the two fluorides. So this gap may be too wide, and levels may lie nearer one edge or both than is given.", "The remaining notes are on the crystal's structure and ground state.", "The gap in r²SCAN is typically 20 to 30% too narrow, by our tests."], "caution": "Some of these results are doubtful; see the notes after them.", "structure": {"origin_choice": 2, "cell": {"a": 10.644}, "sites": [["Sr", "32e", 0.2411, 0.2411, 0.2411], ["N", "16c", 0, 0, 0], ["F", "16d", 0.5, 0.5, 0.5]], "relaxed_in": "r²SCAN", "starting_structure": "a calculated one from the Open Quantum Materials Database"}, "values": {"host_band_gap_eV": 3.3, "stable_charges": [2, 1, 0], "further_charges_may_be_stable": true, "transition_levels": [{"charges": "+2/+1", "above_valence_band_eV": 2.3, "below_conduction_band_eV": 1.0}, {"charges": "+1/0", "above_valence_band_eV": null, "below_conduction_band_eV": null}]}, "ground_state": {"method": "r²SCAN", "program": "our DFT code", "energy_above_hull_meV_per_atom": 0, "magnetic_order": "none"}, "notes_on_the_results": {"notes": ["As the Fermi level rises through the gap, the defect's charge goes from +2 to +1, then 0. (+2/+1) lies 2.30 eV above the valence-band top and 1.00 eV below the conduction-band bottom. (+1/0) isn't settled: at a charge of 0, a further electron may well be held like the one before it, but this method can't show by how much. It isn't known whether the defect can turn negative.", "Counting from the valence-band top, the study from r²SCAN's energies, in HSE06's gap of 2.4 eV, has (+2/+1) at 1.69 eV; (+1/0) not settled. That puts (+2/+1) 0.76 eV below HSE06's conduction-band bottom. That study's energy at a charge of +1 isn't plain r²SCAN's, whose self-interaction tends to spread a carrier. The trapped electron's energy is taken from its orbital, as calculated in the same structure without that carrier. Not all of that study's levels are settled.", "At a charge of +2, it has 4 N at 2.36 Å and 4 Sr at 2.69 Å. At a charge of +1, with one unpaired electron and 73% of the atoms' spin on four Sr, it has 4 N at 2.34 to 2.44 Å and 4 Sr at 2.70 to 2.76 Å, and one Sr atom has moved 0.8 Å away from it.", "With self-interaction taken out, the study in r²SCAN traps an electron 0.76 eV from the conduction-band bottom, at a charge of +1. Methods can differ by half an eV or more on such a carrier, even on one structure.", "These further numbers aren't settled. By DD-RSH-CAM's own states, at +2, +1 and 0, (+1/0) lies 0.56 eV inside the conduction band.", "Another form of this crystal is 2 meV per atom lower, so this one may be unstable to a distortion that this supercell can't hold."]}, "run_times": {"this_property": ["Our DFT code, r²SCAN DFPT permittivity and Born charges with their ground state (16 atoms, 4×4×4 k-mesh, further k-points of its own for the field's response): 20 s on 16 vCPUs (AMD EPYC).", "Our DFT code, RPA@r²SCAN dielectric matrix at one q-point with its ground state (16 atoms, 1 k-point, 1,258 empty bands, 150 eV screening cutoff): 17 s on 16 vCPUs (AMD EPYC).", "Our DFT code, DD-RSH-CAM single point (16 atoms, 3×3×3 k-mesh): 19 s on 16 vCPUs (AMD EPYC).", "Our DFT code, DD-RSH-CAM's screened stand-in single point with band energies (16 atoms, 3×3×3 k-mesh, bands at 2 k-points): 32 s on 16 vCPUs (AMD EPYC).", "Our DFT code, r²SCAN single point (16 atoms, 3×3×3 k-mesh): 6 s on 4 vCPUs (AMD EPYC).", "Our DFT code, HSE06 single point with band energies (16 atoms, 3×3×3 k-mesh, bands at 2 k-points): 37 s on 16 vCPUs (AMD EPYC).", "Our DFT code, r²SCAN single point with band energies (16 atoms, 4×4×4 k-mesh, bands at 4 k-points): 9 s on 4 vCPUs (AMD EPYC).", "Our DFT code, r²SCAN DFPT Γ-point phonons, permittivity and Born charges with their ground state (16 atoms, 4×4×4 k-mesh, further k-points of its own for the field's response): 23 s on 16 vCPUs (AMD EPYC).", "pydefect, finite-size charge corrections, 13 runs: 2 to 5 s each on 4 vCPUs, summing to 33 s.", "Its runs, timed or not, include those on the perfect crystal, and the semilocal search for the defect's structures."]}}